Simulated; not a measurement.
{"formula": "Cs4OBrF", "space_group": "P2_1/m", "property": "band gap", "method": {"name": "HSE06, without phonons or spin–orbit coupling, but for the values that name the coupling", "program": "dft", "known_error": "In our tests on 150 semiconductors to which it gave 1 to 4 eV, HSE06 missed the measured gap by 0.3 eV on average, and was up to about 1 eV too narrow in ionic ones."}, "notes": ["HSE06's band edges were sought on its k-mesh, at points where the ground state's bands lie at or near their edges, and where its own levels pointed to a narrower gap. So a place that symmetry doesn't fix is usually taken from those bands, and is only rough.", "Coordinates of k are in the reciprocal axes of the conventional cell."], "structure": {"cell": {"a": 7.394, "b": 7.338, "c": 9.108, "beta": 97.89}, "sites": [["Cs", "2e", -0.0081, 0.25, 0.407], ["Cs", "2e", 0.188, 0.25, 0.8523], ["Cs", "4f", 0.4201, 0.5001, 0.3033], ["O", "2e", 0.3315, 0.25, 0.5629], ["Br", "2e", 0.7036, 0.25, 0.0515], ["F", "2e", 0.8626, 0.25, 0.6694]], "relaxed_in": "r²SCAN+rVV10", "starting_structure": "a calculated one from the Alexandria database"}, "values": {"band_gap_eV": 2.77, "gap_type": "indirect", "valence_top_at": "near k = (0.27, 0.33, 0.22)", "conduction_bottom_at": "Γ", "least_direct_gap_eV": 2.84, "least_direct_gap_at": "Γ", "band_gap_with_spin_orbit_eV": 2.77}, "ground_state": {"method": "r²SCAN+rVV10", "program": "dft", "energy_above_hull_meV_per_atom": 78, "band_gap_eV": 1.95, "magnetic_order": "none"}, "notes_on_the_results": {"notes": ["Spin–orbit coupling doesn't change the gap in r²SCAN on this structure, and so is taken not to change HSE06's."]}, "run_times": {"this_property": ["HSE06 single point with band energies (14 atoms, 3×3×3 k-mesh, bands at 8 k-points): 42 s on 16 vCPUs (Intel Xeon).", "r²SCAN single point, 2 runs (14 atoms): 15 s (3×3×3 k-mesh) and 27 s (80 k-points) on 4 vCPUs (Intel Xeon).", "r²SCAN single point with band energies (14 atoms, 3×3×3 k-mesh, bands at 74 k-points): 21 s on 16 vCPUs (Intel Xeon).", "r²SCAN single point with band energies (14 atoms, 3×3×3 k-mesh, bands at 20 k-points): 27 s on 4 vCPUs (Intel Xeon).", "r²SCAN+SOC single point with band energies (14 atoms, 3×3×3 k-mesh, with a search for the band edges over many further k-points): 30 s on 16 vCPUs (Intel Xeon).", "Together these used 29 vCPU-minutes.", "Of these, the runs added for a study of the band edges with spin–orbit coupling (methods run: r²SCAN, r²SCAN+SOC) used 18 vCPU-minutes.", "A calculation may also rest on runs that weren't added for it."]}}